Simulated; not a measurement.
{"formula": "LaZrSb", "space_group": "I4/mmm", "property": "relaxed structure and formation energy", "method": {"name": "r²SCAN+rVV10", "program": "dft", "known_error": "On compounds with a large volume per atom in our tests, it missed measured formation enthalpies by 0.06 eV per atom and volumes by 1.7% on average. Its competing phases and elements may have used any of our builds. Put on one zero, their energies agreed within 0.13 meV per atom in nine of ten, but about one magnetic run in fifty ended in another state."}, "notes": ["A learned potential took the relaxation's first steps, and DFT finished it. No distortion of lower symmetry was looked for, except any that an order of spins or orbitals brings, so the crystal may be unstable against one.", "The values with spin–orbit coupling rest on a further run, with no atom moved and the spins started along c. All the others leave it out.", "The hull is built from a list of measured and predicted phases of these elements, in the same method. Most of those were relaxed by a learned potential and then loosely by DFT, which in a few left the potential's cell as it was.", "In our tests the cohesive energies of 22 transition metals missed by 0.4 eV per atom on average, and a compound carries its elements' errors in proportion.", "The states at the Fermi level are averaged over about 0.1 eV.", "Our list of phases has no other structure of this formula, so none was compared.", "r²SCAN+rVV10 can give a metal moments that are too large, or that the real one lacks, and can choose the wrong order."], "values": {"formation_energy_eV_per_atom": -0.962, "energy_above_hull_meV_per_atom": 51, "cohesive_energy_eV_per_atom": 5.3, "band_gap_eV": 0.0, "states_at_fermi_level_per_eV_per_atom": 0.76, "unenhanced_sommerfeld_coefficient_mJ_per_K2_per_mol_of_atoms": 1.79, "density_g_per_cm3": 6.97, "volume_Å3_per_atom": 27.94, "magnetic_order": "antiferromagnetic", "kind_of_order_is_decided_in_this_method": true, "net_moment_μB_per_formula_unit": 0.0, "formation_energy_with_spin_orbit_eV_per_atom": -0.963, "band_gap_with_spin_orbit_eV": 0.0, "states_at_fermi_level_with_spin_orbit_per_eV_per_atom": 0.76, "dimensions_of_bonding": 3, "is_polar": false, "nearest_neighbours_Å": {"Zr–Sb": 3.05, "La–Sb": 3.25}, "neighbours": {"La": "5 Sb (4 at 3.25 and 1 at 3.52 Å), 4 Zr at 3.83 Å and 4 La at 3.98 Å", "Zr": "4 Sb at 3.05 Å, 4 Zr at 3.09 Å and 4 La at 3.83 Å", "Sb": "4 Zr at 3.05 Å and 5 La (4 at 3.25 and 1 at 3.52 Å)"}, "lowest_mixture_of_other_formulas": [{"formula": "LaSb", "space_group": "Fm-3m", "share_of_atoms": 0.667, "formation_energy_eV_per_atom": -1.52, "structure_is_from": "the Materials Project"}, {"formula": "Zr", "share_of_atoms": 0.333}], "energy_above_that_mixture_meV_per_atom": 51}, "structure": {"cell": {"a": 4.366, "c": 17.593}, "sites": [["La", "4e", 0, 0, 0.1786], ["Zr", "4c", 0, 0.5, 0], ["Sb", "4e", 0, 0, 0.3786]], "relaxed_in": "r²SCAN+rVV10", "before_relaxation": {"source": "a calculated one from the Alexandria database", "space_group": "I4/mmm", "cell": {"a": 4.395, "c": 17.512}, "sites": [["La", "4e", 0, 0, 0.1772], ["Zr", "4c", 0, 0.5, 0], ["Sb", "4e", 0, 0, 0.3772]]}}, "notes_on_the_results": {"notes": ["The formation energy is relative to double hcp La, ω-Zr (lower in r²SCAN+rVV10 than its usual form) and rhombohedral Sb.", "The relaxed crystal is itself among the listed phases, one built by analogy with a form of GdZrSb."]}, "run_times": {"relaxation_and_ground_state": ["The learned potential PET-MAD, first guess at the structure, which DFT may not use (6 atoms): 10 s on 4 vCPUs (AMD EPYC).", "r²SCAN+rVV10 single point, 8 runs (6 atoms): from 7 s (243 k-points, light settings) to 30 s (576 k-points, spin-polarised, light settings) on 4 vCPUs (Intel Xeon), summing to 2.6 min.", "r²SCAN+rVV10 single point, 7 runs (12 atoms, spin-polarised): from 13 s (196 k-points, light settings) to 64 s (288 k-points, light settings) on 16 vCPUs, summing to 3.3 min.", "r²SCAN+rVV10 relaxation (6 atoms, 243 k-points, spin-polarised, 6 steps): 13 s on 16 vCPUs (Intel Xeon).", "r²SCAN+rVV10 single point with band energies (12 atoms, 256 k-points, bands at 100 k-points, spin-polarised): 42 s on 16 vCPUs (Intel Xeon).", "r²SCAN+rVV10 single point with density of states (12 atoms, 50 k-points, 400-point k-mesh for the density of states, spin-polarised): 23 s on 16 vCPUs (Intel Xeon).", "r²SCAN+rVV10+SOC single point with density of states (12 atoms, 50 k-points, 400-point k-mesh for the density of states): 63 s on 16 vCPUs (Intel Xeon).", "Together these used 1.7 vCPU-hours."]}}